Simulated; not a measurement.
{"formula": "In(IO3)3", "space_group": "R-3", "property": "lattice thermal conductivity", "of": {"temperature_K": 300}, "method": {"name": "the phonons' Boltzmann equation with three-phonon, four-phonon and isotope scattering, and wave-like tunnelling between branches, on forces from r²SCAN+rVV10", "program": "The DFT code, phono3py 4.13 and FourPhonon 1.3, with our own scripts for the force constants", "known_error": "Our test against measurement left out runs that failed such a check."}, "notes": ["An element's sites are numbered in the order in which the structure lists them.", "Wavevectors q are in the reciprocal axes of the conventional cell.", "The values leave out spin–orbit coupling.", "The remaining notes are on the crystal's structure and ground state.", "The gap in r²SCAN+rVV10 is typically 20 to 30% too narrow, by our tests."], "caution": "Some of these results are doubtful; see the notes after them.", "values": {"conductivity_W_per_m_K": null}, "structure": {"cell": {"a": 9.715, "c": 14.076}, "sites": [["In", "6c", 0, 0, 0.1766], ["I", "18f", 0.0049, 0.2971, 0.5822], ["O", "18f", 0.0311, 0.1862, 0.2728], ["O", "18f", 0.0301, 0.7547, 0.5432], ["O", "18f", 0.0454, 0.201, 0.9086]], "relaxed_in": "r²SCAN+rVV10", "starting_structure": "a measured one from the Crystallography Open Database"}, "ground_state": {"method": "r²SCAN+rVV10", "program": "dft", "energy_above_hull_meV_per_atom": 0, "magnetic_order": "none"}, "notes_on_the_results": {"notes": ["The conductivity isn't settled, since much of the heat would pass by tunnelling between modes, which this method overestimates in a crystal of weakly bound layers, chains or molecules.", "The solution itself came to 1.25 W/(m K), as a mean over directions. That and the figures below may be far off, and count as no values. The force constants were fitted to the forces in 54 randomly displaced supercells, with Born charges found by perturbation theory with r²SCAN.", "By direction, the solution came to 1.50 W/(m K) in the plane of a and b, and 0.76 along c. The lowest isn't settled, since much of it is tunnelling between modes, which this method overestimates across weakly bound layers or chains.", "The heat capacity is 2.16 MJ/(m³ K). In displacements as large as classical thermal motion's, the cubic forces are 15% of the harmonic ones. The strongest bonds set that figure, which says little of a loosely held atom. Over all the modes, most of which carry little heat, the phonons' widths are on average 3.7% of their frequencies. Four-phonon collisions make 21% of the scattering of those that carry the heat.", "Half of the heat is carried by phonons below 35 cm⁻¹, and nine tenths below 145, in a spectrum that reaches 857 and whose widest gap runs from 436 to 693. Half is carried by free paths of over 10 nm, in modes that hold 0.74% of the heat capacity. Half is carried by phonons that are faster than 1.9 km/s, and half by those that live longer than 5.2 ps. These medians follow whichever modes still carry the heat, so more scattering can raise them.", "By frequency, in steps of 20 cm⁻¹ from zero, the shares of the heat are 12, 46, 12, 10, 2, 4, 2, 4, 2 and 1%, with 5% above 200. By branch, counted from the lowest at each wavevector, the first 6 carry 16, 33, 20, 3, 4 and 3%, and the other 72 together 22%.", "These are the 8 modes with the largest shares of the heat on this mesh of 225 wavevectors, each with its number of equivalent wavevectors, its frequency, speed and lifetime, and their joint share: branch 2 at q = (1/5, 0, 0), ×6, 20 cm⁻¹, 2.6 km/s, 20 ps, 7.7%; branch 3 at q = (1/5, 0, 0), ×6, 30 cm⁻¹, 3.6 km/s, 6.8 ps, 5.1%; branch 2 at q = (1/5, 0, 1/3), ×6, 22 cm⁻¹, 2.6 km/s, 14 ps, 4.6%; branch 3 at q = (0, 1/5, 1/3), ×6, 40 cm⁻¹, 3.5 km/s, 5.6 ps, 3.5%; branch 2 at q = (1/5, 1/5, 0), ×6, 31 cm⁻¹, 2.9 km/s, 9.3 ps, 3.4%; branch 3 at q = (0, 0, 1/3), ×2, 23 cm⁻¹, 2.7 km/s, 22 ps, 3.4%; branch 1 at q = (0, 1/5, 1/3), ×6, 18 cm⁻¹, 2.3 km/s, 11 ps, 3.0%; branch 1 at q = (1/5, 0, 1/3), ×6, 20 cm⁻¹, 2.5 km/s, 8.3 ps, 2.8%. The modes nearest Γ also stand for the longer waves that the mesh misses, so their shares, and those of the lowest frequencies, depend on the mesh. The four-phonon rates are sampled at random, so the lifetime and share of a mode that is scattered mostly that way can be far off.", "It would be 23% higher without four-phonon scattering, the same with one isotope of each element, and the same by relaxation times, which treat every collision as resisting the flow. Tunnelling between modes gives 30% of it, or 0.38 W/(m K), which is left out of the shares of the heat above. Our own correction for the longest sound waves, which phono3py's mesh samples poorly, gives 11% of the conductivity. In grains of 100 nm, whose walls scatter every phonon, it is 1.12 W/(m K), or 90% as much. That includes 0.38 W/(m K) of tunnelling, which was calculated again with the walls' scattering added to the modes' widths. Of the heat in those grains, tunnelling aside, half is carried below 39 cm⁻¹ and nine tenths below 151, and the lowest three branches carry 63%. Tunnelling isn't calculated again for the mean values without four-phonon scattering and with one isotope of each element, but is held at 0.38 W/(m K).", "By the fitted force constants, the lowest optical mode at Γ is 64 cm⁻¹, with 70% of its kinetic energy on I and 25% on O (19% on O2); and the lowest mode of the waves that double the cell, at q = (1/2, 0, 1/2), is 28 cm⁻¹, with 71% of its kinetic energy on I and 23% on O (17% on O2). Under 40 cm⁻¹ the fit can be off by tens of cm⁻¹, and can hide a weak instability. A mode can be low because its atoms are heavy, so these shares needn't show which atom is held most loosely.", "A separate calculation of its harmonic spectrum, by frozen waves, found no imaginary mode at its own wavevectors."]}, "run_times": {"this_property": ["Drawing of randomly displaced supercells: 2 s on 4 vCPUs (AMD EPYC).", "r²SCAN+rVV10 single point, 58 runs: from 11 s (78 atoms, 4 k-points) to 30 s (130 atoms, 4 k-points) on 16 vCPUs, summing to 18 min.", "r²SCAN DFPT permittivity and Born charges with their ground state (26 atoms, 32 k-points, further k-points of its own for the field's response): 17 s on 16 vCPUs (AMD EPYC).", "phono3py and FourPhonon, phonon Boltzmann transport with three-phonon scattering and randomly sampled four-phonon processes, after a fit of force constants to given forces (26 atoms, 225 three-phonon q-points): 5.4 min on 16 vCPUs (AMD EPYC).", "Together these used 6.2 vCPU-hours."]}}